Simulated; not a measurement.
{"formula": "Y2CoNiGe4", "space_group": "Amm2", "property": "electric field gradients and quadrupole couplings", "method": {"name": "r²SCAN", "program": "our DFT code", "known_error": "In our tests on 74 crystals, 83 quadrupole couplings of various elements lay typically 10% from the measured ones, and within 25% four times in five, though small ones can be far off."}, "notes": ["The gradients are for atoms at rest. Vzz is the tensor's principal value of largest size. A coupling is the size of eQVzz/h, for the isotope's tabulated quadrupole moment Q (Stone, IAEA, INDC(NDS)-0833, 2021). A site's number counts its element's sites in the structure's order.", "The gradient at Ni is less sure than the known error says. In our repeats of gradients over 0.3 × 10²¹ V/m² that passed our other checks, our DFT code's and VASP's sizes differed by over a quarter at 17 of 48 sites of Ni and 12 of 44 of Ir, against 4% of all others.", "The remaining notes are on the crystal's structure and ground state.", "r²SCAN puts the magnetic metals Cr, Fe and Co too low in energy beside many of their compounds, so one that has been made can seem unstable, most of all where that element is among its competing phases."], "caution": "Some of these results are doubtful; see the notes after them.", "structure": {"cell": {"a": 4.147, "b": 4.121, "c": 16.431}, "sites": [["Y", "2a", 0, 0, 0], ["Y", "2b", 0.5, 0, 0.2178], ["Co", "2a", 0, 0, 0.7916], ["Ni", "2b", 0.5, 0, 0.43], ["Ge", "2a", 0, 0, 0.3594], ["Ge", "2a", 0, 0, 0.6545], ["Ge", "2b", 0.5, 0, 0.568], ["Ge", "2b", 0.5, 0, 0.8574]], "relaxed_in": "r²SCAN", "starting_structure": "a calculated one from the Open Quantum Materials Database"}, "values": {"sites": {"Y1": {"Vzz_1e21_V_per_m2": 1.88, "asymmetry": 0.26}, "Y2": {"Vzz_1e21_V_per_m2": 2.81, "asymmetry": 0.16}, "Co": {"Vzz_1e21_V_per_m2": -0.4, "asymmetry": 0.78, "Vzz_axis": "along a", "isotope": "59Co", "quadrupole_coupling_size_MHz": 4.05, "highest_NQR_line_MHz": 0.81}, "Ni": {"Vzz_1e21_V_per_m2": -1.22, "asymmetry": 0.13, "isotope": "61Ni", "quadrupole_coupling_size_MHz": 4.78, "highest_NQR_line_MHz": 2.4}, "Ge1": {"Vzz_1e21_V_per_m2": -6.96, "asymmetry": 0.96, "isotope": "73Ge", "quadrupole_coupling_size_MHz": 33.0, "highest_NQR_line_MHz": 5.07}, "Ge2": {"Vzz_1e21_V_per_m2": 8.16, "asymmetry": 0.47, "isotope": "73Ge", "quadrupole_coupling_size_MHz": 38.7, "highest_NQR_line_MHz": 6.33}, "Ge3": {"Vzz_1e21_V_per_m2": 8.96, "asymmetry": 0.27, "isotope": "73Ge", "quadrupole_coupling_size_MHz": 42.5, "highest_NQR_line_MHz": 7.04}, "Ge4": {"Vzz_1e21_V_per_m2": 7.48, "asymmetry": 0.81, "isotope": "73Ge", "quadrupole_coupling_size_MHz": 35.5, "highest_NQR_line_MHz": 5.59}}}, "ground_state": {"method": "r²SCAN", "program": "our DFT code", "energy_above_hull_meV_per_atom": 1, "magnetic_order": "none"}, "notes_on_the_results": {"notes": ["At Co, a coarser mesh of k-points changes the gradient by 10%.", "By Löwdin's projections, Co's d orbitals hold 8.06 electrons, and dxy + dx²−y² − (dxz + dyz)/2 − dz² is 0.00, with z along the axis of Vzz. These counts move charge from anions to cations, so they compare only between sites with like neighbours, and to about 0.03 electron. A positive imbalance makes Vzz more positive, but uneven p orbitals, which aren't counted, often outweigh it.", "At Y1, Y2, Ni, Ge1, Ge2, Ge3 and Ge4, a coarser mesh of k-points may change the gradient by up to a quarter, or by 0.04 × 10²¹ V/m² where it is small.", "Where the asymmetry is near 1, Vzz's sign and axis say little."]}, "run_times": {"this_property": ["Our DFT code, r²SCAN single point with electric field gradients, 2 runs (8 atoms): 29 s (1,280 k-points) and 52 s (2,750 k-points) on 16 vCPUs (AMD EPYC).", "Our DFT code, r²SCAN single point (8 atoms, 576 k-points): 44 s on 4 vCPUs (AMD EPYC).", "Together these used 25 vCPU-minutes."]}}